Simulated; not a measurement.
{"material": "AuAl₂ on GaP(001)", "family": "semiconductors under one contact", "design": {"semiconductor": "GaP", "face": "(001)", "contact": "AuAl2"}, "name": "AuAl₂ on GaP(001)", "semiconductor": "GaP", "semiconductor_face": "(001)", "contact": "AuAl2", "contact_structure": "fluorite type", "contact_space_group": "Fm-3m", "spin": "none, so any magnetic order is left out", "terminating_element": null, "segregated_element": null, "method": "Periodic cells of alternating semiconductor and contact, each with two interfaces and its own orientation of the contact, which takes the strain. The learned potential PET-MAD chose each cell's endings and arrangement. Our DFT code then relaxed all but the semiconductor's middle in r²SCAN (PAW, 480 eV). A barrier joins r²SCAN's Fermi level to the bulk's HSE06 band edges through the electrostatic potential in that middle, with spin–orbit coupling in the valence edge. It and the interface energy are means of the cell's two interfaces. The interface energy is against the bulk semiconductor and the strained contact, whose strain energy is the learned potential's, at the chemical potentials given, which are in the middle of any range that is left free, and against the pure element for any added atoms. That with no reservoir has each cell at the potentials that favour it least, of those that the two crystals allow. A relaxation has settled once its forces are under 0.12 eV/Å and the next step promises under 0.03 eV, or once they are under 0.35 eV/Å and two steps have gained under 0.03 eV.", "check_against_measurements": {"summary": "The calculated electron barriers were compared with 84 published values, for cleanly laid metals and a few silicides on 16 semiconductors, and their difference between two semiconductors under one contact was 0.42 eV off (root mean square), or 0.38 eV without two partly finished cases. Diamond, SiC, GaN and ZnO were then set aside, as their barriers had been 0.6 to 1.2 eV off in separate checks of changing the contact, and on the other eleven it was 0.30 eV off, against 0.58 eV for predicting none, with barriers that were 0.16 eV too low on average, and nearly 0.4 eV on ZnS, ZnTe and CdTe. The difference between two contacts on one III–V crystal was worse than predicting none, and so was that between two nitrides or other such compounds on Si or Ge. On Ge, counting a later comparison, six of the seven contacts that were calculated under 0.35 eV measure 0.49 to 0.60. The ordered alloys, InAs, GaSb, AlSb, AlP, BP, BAs, BeTe, CdSe, the polar faces of CdS, compound contacts on any of these but Si and Ge, hole barriers, interface energies and the effect of changing the face are unchecked.", "properties": {"electron barrier": {"bar": "missed, with an error in a change of 0.42 eV, against a bar of 0.40 and 1.50 for predicting no change, once two partly finished cases are counted", "least_change_taken_as_resolved": "0.45 eV"}}, "failed": {"a barrier's change between two contacts on one III–V crystal": "an error in a change of 0.22 eV, against a bar of 0.40 and 0.17 for predicting no change", "a barrier's change between two nitrides or other such compounds on Si or Ge": "an error in a change of 0.36 eV, against a bar of 0.40 and 0.26 for predicting no change"}}, "notes": ["with one cell, the barrier is that of the arrangement found, and another search could give a different one", "every interface is clean and at 0 K; the search lets the outer 3 to 4 Å of each crystal mix, which for a reactive metal can take up most or all of the contact, as that may be only 11 Å thick", "the search is short and can miss the lowest arrangement, and the barriers have no image lowering or band bending", "the k-mesh is shifted to leave out the zone's centre, so states at a band's very edge aren't sampled; a negative barrier means that the Fermi level lies in the band, and its size is rough", "VASP supplied the band edges' small steps from the k-mesh to the true extrema, and the spin–orbit shift"], "caution": "Some of these results are doubtful; see the notes after them.", "electron_barrier_eV": 1.2, "hole_barrier_eV": 1.04, "hse06_band_gap_eV": 2.23, "interface_energy_J_per_m2": 1.02, "interface_energy_with_no_reservoir_J_per_m2": 1.46, "values_are": "means over the cells", "cells_without_a_result": 0, "barrier_standard_error_eV": 0.37, "barrier_standard_error_is": "from the difference between a cell's two interfaces", "chemical_potentials_against_the_elements_eV": {"Ga": -0.53, "P": -0.53, "Au": -0.73, "Al": -0.36}, "cells": [{"contact_face": "(100)", "contact_strains_percent": [1.4, 1.4], "area_angstrom2": 74.3, "formula": "Al36Au16Ga40P45", "electron_barrier_eV": 1.2, "hole_barrier_eV": 1.04, "interface_energy_J_per_m2": 1.02, "rough_electron_barriers_at_the_semiconductors_upper_and_lower_faces_from_the_field_in_its_middle_eV": [1.57, 0.82], "k_mesh": [4, 4, 1], "largest_force_eV_per_angstrom": 0.051, "relaxation_settled": true, "thickest_mixed_layer_angstrom": 0.0, "contact_atoms": 52, "contact_atoms_over_3.6_angstrom_from_the_semiconductors": 34, "structure_from_the_learned_potential": {"lattice_angstrom": [[3.854, 7.707, 0.0], [-7.707, 3.854, 0.0], [-2.806, -0.902, 36.551]], "species": ["Al", "Al", "Al", "Al", "Al", "Al", "Al", "Al", "Au", "Au", "Au", "Au", "Al", "Al", "Al", "Al", "Al", "Al", "Al", "P", "P", "P", "P", "P", "Ga", "Ga", "Ga", "Ga", "Ga", "P", "P", "P", "P", "P", "Ga", "Ga", "Ga", "Ga", "Ga", "P", "P", "P", "P", "P", "Ga", "Ga", "Ga", "Ga", "Ga", "P", "P", "P", "P", "P", "Ga", "Ga", "Ga", "Ga", "Ga", "P", "P", "P", "P", "P", "Ga", "Ga", "Ga", "Ga", "Ga", "P", "P", "P", "P", "P", "Ga", "Ga", "Ga", "Ga", "Ga", "P", "P", "P", "P", "P", "Ga", "Ga", "Ga", "Ga", "Ga", "P", "P", "P", "P", "P", "Ga", "Ga", "Ga", "Ga", "Ga", "P", "P", "P", "P", "P", "Al", "Al", "Al", "Al", "Al", "Au", "Au", "Au", "Au", "Al", "Al", "Al", "Al", "Al", "Al", "Al", "Al", "Au", "Au", "Au", "Au", "Al", "Al", "Al", "Al", "Al", "Al", "Al", "Al", "Au", "Au", "Au", "Au"], "cartesian_positions_angstrom": [[-4.714, 9.481, -14.976], [0.72, 1.957, -14.948], [-0.055, 4.814, -14.941], [-2.032, 10.428, -14.921], [-0.924, 7.604, -14.891], [-3.14, 3.849, -14.864], [-3.95, 6.626, -14.84], [-1.994, 1.065, -14.781], [1.101, 6.676, -13.569], [-5.159, 4.72, -13.385], [-1.227, 3.144, -13.351], [-2.761, 8.394, -13.271], [0.573, 1.86, -12.188], [-4.752, 9.637, -12.177], [0.517, 4.533, -12.064], [-4.554, 6.967, -12.018], [-1.985, 10.411, -11.988], [-0.51, 7.703, -11.891], [-3.202, 3.87, -11.829], [-0.052, 9.636, -10.46], [-0.099, 5.92, -10.255], [-3.761, 5.645, -10.235], [-3.821, 10.506, -10.117], [0.002, 1.19, -10.02], [-5.678, 5.634, -8.843], [-2.005, 1.858, -8.884], [1.821, 5.916, -8.869], [-1.928, 5.799, -8.817], [-1.844, 9.72, -8.833], [-5.771, 7.709, -7.644], [-1.903, 3.817, -7.54], [-1.96, 7.752, -7.52], [1.858, 7.732, -7.41], [-5.713, 3.836, -7.373], [-0.069, 7.718, -6.088], [-3.774, 3.842, -6.083], [-3.891, 7.72, -6.153], [-0.005, 0.002, -6.099], [0.034, 3.846, -6.165], [-3.854, 1.927, -4.769], [-3.854, 5.781, -4.769], [-3.854, 9.634, -4.769], [0.0, 1.927, -4.769], [0.0, 5.781, -4.769], [1.927, 5.781, -3.406], [-1.927, 1.927, -3.406], [-1.927, 5.781, -3.406], [-1.927, 9.634, -3.406], [-5.781, 5.781, -3.406], [1.927, 7.708, -2.044], [-1.927, 3.854, -2.044], [-1.927, 7.708, -2.044], [-5.781, 3.854, -2.044], [1.927, 3.854, -2.044], [-3.854, 7.708, -0.681], [0.0, 0.0, -0.681], [0.0, 3.854, -0.681], [0.0, 7.708, -0.681], [-3.854, 3.854, -0.681], [-3.854, 9.634, 0.681], [0.0, 1.927, 0.681], [0.0, 5.781, 0.681], [0.0, 9.634, 0.681], [-3.854, 5.781, 0.681], [-1.927, 5.781, 2.044], [-1.927, 9.634, 2.044], [-5.781, 5.781, 2.044], [1.927, 5.781, 2.044], [-1.927, 1.927, 2.044], [-1.927, 7.708, 3.406], [-5.781, 3.854, 3.406], [1.927, 3.854, 3.406], [1.927, 7.708, 3.406], [-1.927, 3.854, 3.406], [0.0, 3.854, 4.769], [0.0, 7.708, 4.769], [-3.854, 3.854, 4.769], [-3.854, 7.708, 4.769], [-3.854, 11.561, 4.769], [0.014, 5.774, 6.124], [-0.001, 9.634, 6.121], [-3.869, 5.786, 6.124], [-3.86, 9.631, 6.136], [0.005, 1.929, 6.136], [-1.927, 5.782, 7.455], [-1.931, 1.922, 7.49], [-1.924, 9.64, 7.49], [-5.781, 5.807, 7.523], [1.928, 5.756, 7.523], [-1.946, 3.871, 8.816], [-1.913, 7.69, 8.817], [-5.765, 3.86, 8.849], [1.909, 7.701, 8.849], [-5.781, 7.708, 8.941], [-3.853, 11.561, 10.181], [-0.024, 7.676, 10.22], [-3.833, 3.885, 10.221], [-0.088, 3.882, 10.251], [-3.768, 7.679, 10.255], [-0.001, 9.633, 11.554], [-0.086, 1.914, 11.584], [-3.772, 9.648, 11.591], [-3.834, 5.75, 11.676], [-0.026, 5.808, 11.673], [-5.869, 6.403, 12.844], [2.007, 5.168, 12.843], [-2.008, 1.491, 12.93], [-1.845, 10.086, 12.929], [-1.93, 5.784, 13.169], [-2.728, 8.098, 14.344], [-1.126, 3.48, 14.351], [1.285, 7.072, 14.39], [-5.143, 4.497, 14.385], [0.835, 2.139, 15.594], [-4.684, 9.44, 15.592], [-4.052, 6.496, 15.75], [0.2, 5.077, 15.753], [-0.76, 7.662, 15.803], [-3.104, 3.91, 15.799], [-1.837, 1.328, 15.733], [-2.007, 10.241, 15.736], [3.862, 7.712, 17.025], [0.005, 9.636, 17.272], [1.931, 3.864, 17.243], [-1.933, 5.786, 17.232], [0.966, 1.896, 18.631], [-2.883, 3.861, 18.728], [2.905, 5.825, 18.63], [-0.971, 7.704, 18.742], [1.971, 8.64, 18.662], [-1.961, 10.63, 18.676], [0.005, 4.828, 18.69], [-3.869, 6.748, 18.712], [-2.892, 8.694, 20.159], [0.975, 6.755, 20.179], [-4.848, 4.814, 20.194], [-0.926, 2.858, 20.157]]}, "structure_relaxed_in_r2scan": {"lattice_angstrom": [[3.854, 7.707, 0.0], [-7.707, 3.854, 0.0], [-2.787, -0.871, 36.578]], "species": ["Al", "Al", "Al", "Al", "Al", "Al", "Al", "Al", "Au", "Au", "Au", "Au", "Al", "Al", "Al", "Al", "Al", "Al", "Al", "P", "P", "P", "P", "P", "Ga", "Ga", "Ga", "Ga", "Ga", "P", "P", "P", "P", "P", "Ga", "Ga", "Ga", "Ga", "Ga", "P", "P", "P", "P", "P", "Ga", "Ga", "Ga", "Ga", "Ga", "P", "P", "P", "P", "P", "Ga", "Ga", "Ga", "Ga", "Ga", "P", "P", "P", "P", "P", "Ga", "Ga", "Ga", "Ga", "Ga", "P", "P", "P", "P", "P", "Ga", "Ga", "Ga", "Ga", "Ga", "P", "P", "P", "P", "P", "Ga", "Ga", "Ga", "Ga", "Ga", "P", "P", "P", "P", "P", "Ga", "Ga", "Ga", "Ga", "Ga", "P", "P", "P", "P", "P", "Al", "Al", "Al", "Al", "Al", "Au", "Au", "Au", "Au", "Al", "Al", "Al", "Al", "Al", "Al", "Al", "Al", "Au", "Au", "Au", "Au", "Al", "Al", "Al", "Al", "Al", "Al", "Al", "Al", "Au", "Au", "Au", "Au"], "cartesian_positions_angstrom": [[-4.722, 9.484, -14.977], [0.716, 1.91, -14.938], [-0.054, 4.8, -14.955], [-2.047, 10.453, -14.953], [-0.95, 7.588, -14.866], [-3.158, 3.817, -14.842], [-3.948, 6.603, -14.851], [-2.01, 1.032, -14.851], [1.071, 6.663, -13.572], [-5.156, 4.711, -13.399], [-1.226, 3.106, -13.352], [-2.786, 8.421, -13.299], [0.639, 1.884, -12.164], [-4.752, 9.651, -12.19], [0.497, 4.538, -12.036], [-4.551, 6.971, -12.024], [-1.982, 10.413, -12.0], [-0.546, 7.723, -11.894], [-3.224, 3.852, -11.828], [-0.006, 9.616, -10.455], [-0.104, 5.949, -10.251], [-3.766, 5.634, -10.242], [-3.827, 10.524, -10.119], [-0.005, 1.19, -10.025], [-5.687, 5.643, -8.853], [-2.002, 1.86, -8.874], [1.813, 5.921, -8.867], [-1.934, 5.799, -8.825], [-1.837, 9.725, -8.856], [-5.771, 7.713, -7.64], [-1.906, 3.826, -7.534], [-1.953, 7.754, -7.525], [1.869, 7.733, -7.4], [-5.71, 3.837, -7.382], [-0.066, 7.716, -6.098], [-3.776, 3.843, -6.093], [-3.885, 7.72, -6.166], [0.003, -0.001, -6.107], [0.031, 3.846, -6.175], [-3.854, 1.927, -4.769], [-3.854, 5.781, -4.769], [-3.854, 9.634, -4.769], [0.0, 1.927, -4.769], [0.0, 5.781, -4.769], [1.927, 5.781, -3.406], [-1.927, 1.927, -3.406], [-1.927, 5.781, -3.406], [-1.927, 9.634, -3.406], [-5.781, 5.781, -3.406], [1.927, 7.708, -2.044], [-1.927, 3.854, -2.044], [-1.927, 7.708, -2.044], [-5.781, 3.854, -2.044], [1.927, 3.854, -2.044], [-3.854, 7.708, -0.681], [0.0, 0.0, -0.681], [0.0, 3.854, -0.681], [0.0, 7.708, -0.681], [-3.854, 3.854, -0.681], [-3.854, 9.634, 0.681], [0.0, 1.927, 0.681], [0.0, 5.781, 0.681], [0.0, 9.634, 0.681], [-3.854, 5.781, 0.681], [-1.927, 5.781, 2.044], [-1.927, 9.634, 2.044], [-5.781, 5.781, 2.044], [1.927, 5.781, 2.044], [-1.927, 1.927, 2.044], [-1.927, 7.708, 3.406], [-5.781, 3.854, 3.406], [1.927, 3.854, 3.406], [1.927, 7.708, 3.406], [-1.927, 3.854, 3.406], [0.0, 3.854, 4.769], [0.0, 7.708, 4.769], [-3.854, 3.854, 4.769], [-3.854, 7.708, 4.769], [-3.854, 11.561, 4.769], [0.012, 5.774, 6.121], [-0.002, 9.633, 6.117], [-3.869, 5.787, 6.12], [-3.86, 9.632, 6.135], [0.004, 1.929, 6.136], [-1.929, 5.78, 7.453], [-1.936, 1.917, 7.487], [-1.922, 9.639, 7.488], [-5.78, 5.802, 7.522], [1.924, 5.757, 7.52], [-1.959, 3.868, 8.807], [-1.904, 7.69, 8.812], [-5.76, 3.855, 8.849], [1.905, 7.701, 8.849], [-5.783, 7.706, 8.928], [-3.854, 11.558, 10.167], [-0.024, 7.677, 10.23], [-3.834, 3.88, 10.234], [-0.095, 3.869, 10.226], [-3.77, 7.691, 10.237], [0.001, 9.63, 11.576], [-0.075, 1.902, 11.55], [-3.783, 9.656, 11.562], [-3.83, 5.768, 11.658], [-0.039, 5.784, 11.642], [-5.885, 6.407, 12.805], [2.005, 5.183, 12.809], [-1.981, 1.49, 12.932], [-1.867, 10.077, 12.932], [-1.93, 5.78, 13.169], [-2.72, 8.102, 14.387], [-1.128, 3.474, 14.373], [1.297, 7.056, 14.382], [-5.137, 4.514, 14.34], [0.85, 2.116, 15.602], [-4.688, 9.452, 15.612], [-4.055, 6.491, 15.772], [0.203, 5.075, 15.776], [-0.751, 7.643, 15.81], [-3.094, 3.936, 15.792], [-1.825, 1.297, 15.738], [-2.015, 10.299, 15.734], [3.858, 7.719, 17.076], [0.0, 9.651, 17.241], [1.931, 3.849, 17.257], [-1.937, 5.794, 17.272], [0.996, 1.882, 18.702], [-2.864, 3.845, 18.76], [2.877, 5.822, 18.672], [-0.98, 7.734, 18.758], [1.956, 8.67, 18.678], [-1.955, 10.625, 18.695], [0.004, 4.825, 18.718], [-3.858, 6.755, 18.751], [-2.904, 8.716, 20.167], [0.966, 6.782, 20.156], [-4.817, 4.79, 20.213], [-0.921, 2.862, 20.179]]}}], "notes_on_the_results": {"notes": ["in cell 1 the two interfaces together are rich in the semiconductor's anions, as the search could choose among a face's endings and add atoms; a real contact with fewer to draw on could have another barrier", "the search could add or remove atoms at the chemical potentials given, as if from a reservoir, and the interface energy includes what that gained; had the two crystals been their only source, with pure elements left over, the same cells would give 1.46 J/m², or less if those elements reacted in turn"]}, "run_times": ["structure search with the learned potential PET-MAD (137 atoms): 625 s on 16 vCPUs (AMD EPYC).", "r²SCAN relaxation in our DFT code (137 atoms): 223 s on 16 vCPUs (Intel Xeon).", "r²SCAN single point in our DFT code (137 atoms): 1,105 s on 16 vCPUs (Intel Xeon)."]}